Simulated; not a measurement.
{"formula": "RbLiSO3·2H2O", "space_group": "Cm", "property": "band gap", "method": {"name": "HSE06, without phonons or spin–orbit coupling, but for the values that name the coupling", "program": "dft"}, "notes": ["Coordinates of k are in the reciprocal axes of the conventional cell."], "values": {"band_gap_eV": 6.18, "gap_type": "indirect", "valence_top_at": "zone-boundary point k = (1, 0, −0.5)", "conduction_bottom_at": "Γ", "least_direct_gap_eV": 6.67, "least_direct_gap_at": "zone-boundary point k = (0.5, 0.5, 0)", "band_gap_with_spin_orbit_eV": 6.18}, "structure": {"cell": {"a": 11.385, "b": 5.557, "c": 4.727, "beta": 107.81}, "sites": [["Rb", "2a", 0, 0, 0], ["Li", "2a", 0.3149, 0, 0.3651], ["H", "2a", 0.5341, 0, 0.8084], ["H", "2a", 0.5382, 0, 0.4738], ["H", "4b", 0.221, 0.1365, 0.7524], ["S", "2a", 0.7417, 0, 0.2684], ["O", "2a", 0.2019, 0, 0.6139], ["O", "2a", 0.4831, 0, 0.5985], ["O", "2a", 0.6003, 0, 0.182], ["O", "4b", 0.2743, 0.2809, 0.1101]], "relaxed_in": "r²SCAN", "starting_structure": "a calculated one from the Alexandria database"}, "ground_state": {"method": "r²SCAN", "program": "dft", "energy_above_hull_meV_per_atom": 47, "band_gap_eV": 5.28, "magnetic_order": "none"}, "notes_on_the_results": {"notes": ["Spin–orbit coupling doesn't change the gap in r²SCAN on this structure, and so is taken not to change HSE06's."], "on_the_method": {"known_error": "In our tests on 19 crystals other than halides to which it gave over 6 eV, HSE06 missed the measured gap, mostly an edge of absorption, by 0.65 eV on average, and was usually too narrow."}}, "run_times": {"this_property": ["HSE06 single point with band energies (12 atoms, 48 k-points, bands at 5 k-points): 12 s on 16 vCPUs (Intel Xeon).", "r²SCAN+SOC single point with band energies (12 atoms, 60 k-points, with a search for the band edges over many further k-points): 24 s on 16 vCPUs (Intel Xeon).", "Together these used 9.6 vCPU-minutes.", "Of these, the runs added for a study of the band edges with spin–orbit coupling (methods run: r²SCAN+SOC) used 6.4 vCPU-minutes.", "A calculation may also rest on runs that weren't added for it."]}}